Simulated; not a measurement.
{"formula": "Sr2CuAu3Zn4", "space_group": "P-4m2", "property": "electric field gradients and quadrupole couplings", "method": {"name": "r²SCAN", "program": "dft", "known_error": "These runs use's own PAW data, which differ from the ground state's."}, "notes": ["The gradients are for atoms at rest. Vzz is the tensor's principal value of largest size. A coupling is the size of eQVzz/h, for the isotope's tabulated quadrupole moment Q (Stone, IAEA, INDC(NDS)-0833, 2021). A site's number counts its element's sites in the structure's order.", "Spin–orbit coupling is left out, which can move the gradients at and beside Au. In our tests it moved some heavy elements' by next to nothing, and Bi's in Bi₂Se₃ by over half.", "At Sr, Cu, Zn1, Zn2 and Zn3, a coarser mesh of k-points may change the gradient by up to a quarter, or by 0.04 × 10²¹ V/m² where it is small."], "caution": "Some of these results are doubtful; see the notes after them.", "values": {"sites": {"Sr": {"Vzz_1e21_V_per_m2": 0.83, "asymmetry": 0.89, "isotope": "87Sr", "quadrupole_coupling_size_MHz": 6.09, "highest_NQR_line_MHz": 0.947}, "Cu": {"Vzz_1e21_V_per_m2": 3.55, "asymmetry": 0.0, "isotope": "63Cu", "quadrupole_coupling_size_MHz": 18.9, "highest_NQR_line_MHz": 9.44}, "Au1": {"Vzz_1e21_V_per_m2": 22.2, "asymmetry": 0.0, "Vzz_axis": "along c", "isotope": "197Au", "quadrupole_coupling_size_MHz": 294, "highest_NQR_line_MHz": 147}, "Au2": {"Vzz_1e21_V_per_m2": -8.07, "asymmetry": 0.02, "Vzz_axis": "along c (towards a neighbouring Zn)", "isotope": "197Au", "quadrupole_coupling_size_MHz": 107, "highest_NQR_line_MHz": 53.3}, "Zn1": {"Vzz_1e21_V_per_m2": 1.65, "asymmetry": 0.0, "isotope": "67Zn", "quadrupole_coupling_size_MHz": 4.86, "highest_NQR_line_MHz": 1.46}, "Zn2": {"Vzz_1e21_V_per_m2": 1.82, "asymmetry": 0.0, "isotope": "67Zn", "quadrupole_coupling_size_MHz": 5.36, "highest_NQR_line_MHz": 1.61}, "Zn3": {"Vzz_1e21_V_per_m2": 2.34, "asymmetry": 0.42, "isotope": "67Zn", "quadrupole_coupling_size_MHz": 6.9, "highest_NQR_line_MHz": 2.0}}}, "structure": {"cell": {"a": 4.512, "c": 10.148}, "sites": [["Sr", "2g", 0, 0.5, 0.243], ["Cu", "1a", 0, 0, 0], ["Au", "1b", 0.5, 0.5, 0], ["Au", "2g", 0, 0.5, 0.632], ["Zn", "1c", 0.5, 0.5, 0.5], ["Zn", "1d", 0, 0, 0.5], ["Zn", "2g", 0, 0.5, 0.8853]], "relaxed_in": "r²SCAN", "starting_structure": "a calculated one from the Alexandria database"}, "ground_state": {"method": "r²SCAN", "program": "dft", "energy_above_hull_meV_per_atom": 35, "magnetic_order": "none"}, "notes_on_the_results": {"notes": ["By Löwdin's projections in the DFT code, Au1's d orbitals hold 9.75 electrons, and dxy + dx²−y² − (dxz + dyz)/2 − dz² is 0.00, with z along the axis of Vzz; Au2's d orbitals hold 9.75 electrons, and dxy + dx²−y² − (dxz + dyz)/2 − dz² is −0.01, with z along the axis of Vzz. These counts move charge from anions to cations, so they compare only between sites with like neighbours, and to about 0.03 electron. A positive imbalance makes Vzz more positive, but uneven p orbitals, which aren't counted, often outweigh it.", "The gradient at Au1 and Au2 is less sure than the known error says. Those of linear gold(I) were 11 to 38% too small, and those of square-planar gold(III) up to 1.9 mm/s off, most of all where the measured one is near zero.", "Where the asymmetry is near 1, Vzz's sign and axis say little."]}, "run_times": {"this_property": ["r²SCAN single point with electric field gradients (10 atoms, 1,960 k-points): 98 s on 4 vCPUs (Intel Xeon).", "r²SCAN single point with electric field gradients on a coarser k-mesh as a check (10 atoms, 968 k-points): 2.2 min on 4 vCPUs (Intel Xeon).", "r²SCAN single point (10 atoms, 432 k-points): 53 s on 4 vCPUs (AMD EPYC).", "Together these used 19 vCPU-minutes."]}}